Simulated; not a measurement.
{"formula": "S2Br2", "space_group": "Aea2", "property": "orbital make-up of the electronic states", "method": {"name": "r²SCAN+rVV10, with Löwdin's projections of the states", "program": "our DFT code", "known_error": "In our tests on 61 crystals, our DFT code and VASP agreed within 0.05 eV on a centre and 1 point on a share nine times in ten, but another choice of orbitals often changes a share by 10 to 60% of itself, and typically moves a centre by 0.1 eV, or by 0.3 for an early metal's d and 0.7 for a metal's p."}, "notes": ["Our DFT code projects the states on free atoms' orbitals, made orthogonal by Löwdin's method, and our own script averages over energy, so counts and shares are approximate.", "A shell's centre is the mean energy of the middle 80% of its filled states, over all its element's atoms, and its marks are the means around their 10% and 90% points. Its count includes its share of the bonds, so a formally empty shell has one too.", "Energies are from the valence-band top, and states are counted down to −17 eV. A shell may have gaps between its marks, so its centre is a mean and needn't be a level. Weight in a distant band can pull a mark far out, and the centre too.", "The shares of the highest filled and the lowest empty state are means over any states that are degenerate with them. Those within 0.3 eV can differ, since a flatter band nearby can outweigh that state.", "The rest of the states lies in shells that aren't named, such as most elements' outer s, or in no orbital, as between the atoms.", "These states are calculated without spin–orbit coupling, which would split Br 4p.", "The remaining notes are on the crystal's structure and ground state.", "In a crystal of molecules, the gap in r²SCAN+rVV10 was typically 35 to 45% narrower than by G₀W₀ in our tests."], "values": {"filled_shells": {"S 3p": {"electrons_per_atom": 4.0, "centre_eV": null, "lower_mark_eV": null, "upper_mark_eV": -0.5}, "Br 4p": {"electrons_per_atom": 5.1, "centre_eV": -1.98, "lower_mark_eV": -5.2, "upper_mark_eV": -0.4}}, "shares_within_0.3_eV_of_the_valence_band_top_percent": {"Br 4p": 58, "S 3p": 39, "the rest": 3}, "shares_within_0.3_eV_of_the_conduction_band_bottom_percent": {"S 3p": 49, "Br 4p": 41, "the rest": 10}, "shares_of_the_highest_filled_state_percent": {"Br 4p": 61, "S 3p": 36, "the rest": 3}, "shares_of_the_lowest_empty_state_percent": {"S 3p": 51, "Br 4p": 38, "the rest": 11}}, "structure": {"cell": {"a": 13.813, "b": 6.524, "c": 5.07}, "sites": [["S", "8b", 0.0458, 0.1117, 0], ["Br", "8b", 0.1644, 0.0627, 0.3083]], "relaxed_in": "r²SCAN+rVV10", "starting_structure": "a measured one from the Crystallography Open Database"}, "ground_state": {"method": "r²SCAN+rVV10", "program": "our DFT code", "energy_above_hull_meV_per_atom": 0, "magnetic_order": "none"}, "notes_on_the_results": {"notes": ["Part of S 3p lies far down, among the s bands, which pull its lower mark down to −9.3 eV, and can pull its centre too, which comes out at −3.56 eV, so neither is given as a value."]}, "run_times": {"this_property": ["Our DFT code, r²SCAN+rVV10 single point with density of states (8 atoms, 108 k-points, 784-point k-mesh for the density of states): 15 s on 16 vCPUs (AMD EPYC)."]}}